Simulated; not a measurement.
{"formula": "Pd3PtIn4", "space_group": "R-3m", "property": "plasma frequency and Fermi velocity", "method": {"name": "r²SCAN", "program": "The DFT code and BoltzTraP2 26.3.1", "known_error": "In our tests on 28 metals, its plasma frequencies missed the measured ones by 13% in the median and were mostly too high, most of all in the magnets Fe and FeSn, at 1.7 and 2.6 times the measured."}, "notes": ["BoltzTraP2 interpolated the bands from 1030 irreducible k-points. The sums over the Fermi surface are at 300 K, without spin–orbit coupling. The plasma frequency is Drude's, unscreened. All electrons are taken to have one mean free path λ, which isn't calculated. Correlations that make electrons heavier are left out."], "values": {"plasma_frequency_eV": 7.48, "rms_fermi_velocity_1e5_m_per_s": 11.0, "resistivity_times_mean_free_path_1e-16_ohm_m2": 9.83, "lowest_plasma_frequency_eV": 7.14, "highest_plasma_frequency_eV": 7.64, "resistivity_times_mean_free_path_along_best_axis_1e-16_ohm_m2": 9.48, "resistivity_times_mean_free_path_along_worst_axis_1e-16_ohm_m2": 10.6}, "structure": {"cell": {"a": 4.621, "c": 22.713}, "sites": [["Pd", "3a", 0, 0, 0], ["Pd", "6c", 0, 0, 0.2527], ["Pt", "3b", 0, 0, 0.5], ["In", "6c", 0, 0, 0.1254], ["In", "6c", 0, 0, 0.3755]], "relaxed_in": "r²SCAN", "starting_structure": "a calculated one from the Alexandria database"}, "ground_state": {"method": "r²SCAN", "program": "dft", "energy_above_hull_meV_per_atom": 42, "magnetic_order": "none"}, "notes_on_the_results": {"notes": ["The plasma frequency is 7.64 eV in the ab plane and 7.14 along c, with a root mean square of 7.48. On their own k-mesh, these sums have 0.31 states per eV and atom at the Fermi level.", "The resistivity times λ is 9.48 × 10⁻¹⁶ Ω m² in the ab plane and 10.6 along c, with a harmonic mean of 9.83.", "The remaining notes are on the crystal's structure and ground state.", "Another structure of this formula, one from OQMD in space group R3, lies 17 meV per atom below the crystal."]}, "run_times": {"this_property": ["r²SCAN single point with band energies, 2 runs (8 atoms, 392 k-points): 30 s (bands at 58 k-points) and 45 s (bands at 144 k-points) on 4 vCPUs (Intel Xeon).", "r²SCAN single point with band energies, 5 runs (8 atoms, 392 k-points): from 19 s (bands at 396 k-points) to 39 s (bands at 320 k-points) on 16 vCPUs (Intel Xeon), summing to 2.4 min.", "BoltzTraP2, band interpolation and Boltzmann transport, 4 runs (8 atoms, 5 bands): from 9 s (58 irreducible k-points) to 19 s (1,030 irreducible k-points) on 4 vCPUs (AMD EPYC), summing to 47 s.", "Together these used 46 vCPU-minutes."]}}